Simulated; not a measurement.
{"formula": "Gd4Ga2O9", "space_group": "P2_1/c", "property": "Bader charges", "method": {"name": "r²SCAN, with Bader's analysis of the density", "program": "our DFT code", "known_error": "In our tests on over 100 crystals, our DFT code's and VASP's mean charges of an element differed by 0.01 e in the median, and by about 0.3 e at most, in perchlorates, where our DFT code's match a calculation with all the electrons."}, "notes": ["A Bader charge is not an oxidation state: in a salt it's usually smaller, and in an alloy it also counts how the atoms share the space.", "Our own script averages the atoms' charges, and gives any maximum of the density on a bond between two like atoms of a non-metal or metalloid to those atoms.", "The remaining notes are on the crystal's structure and ground state.", "The gap in r²SCAN is typically 20 to 30% too narrow, by our tests.", "r²SCAN can choose the wrong magnetic order, or give one to a crystal that really has none."], "caution": "The crystal's structure or ground state is in some doubt; see the notes after the results.", "values": {"mean_charges_e": {"Gd": 2.18, "Ga": 1.89, "O": -1.39}, "mean_basin_volumes_Å3": {"Gd": 14.8, "Ga": 9.6, "O": 15.4}}, "structure": {"cell": {"a": 7.505, "b": 10.684, "c": 11.408, "beta": 108.21}, "sites": [["Gd", "4e", 0.0839, 0.1156, 0.4093], ["Gd", "4e", 0.235, 0.6141, 0.7175], ["Gd", "4e", 0.2756, 0.0953, 0.8021], ["Gd", "4e", 0.4083, 0.631, 0.0593], ["Ga", "4e", 0.0851, 0.6777, 0.3877], ["Ga", "4e", 0.4488, 0.1725, 0.122], ["O", "4e", 0.0226, 0.5221, 0.3224], ["O", "4e", 0.0342, 0.2285, 0.7487], ["O", "4e", 0.1153, 0.7378, 0.5422], ["O", "4e", 0.189, 0.0044, 0.6048], ["O", "4e", 0.317, 0.2365, 0.9726], ["O", "4e", 0.32, 0.7314, 0.3848], ["O", "4e", 0.335, 0.0016, 0.3923], ["O", "4e", 0.4326, 0.0052, 0.142], ["O", "4e", 0.4773, 0.2417, 0.7675]], "relaxed_in": "r²SCAN", "starting_structure": "a calculated one from the Materials Project"}, "ground_state": {"method": "r²SCAN", "program": "our DFT code", "energy_above_hull_meV_per_atom": 27, "magnetic_order": "antiferromagnetic", "kind_of_order_is_decided_in_this_method": false}, "notes_on_the_results": {"notes": ["The remaining notes are on the crystal's structure and ground state.", "The magnetic order is undecided, since the lowest states are too close to rank with confidence."]}, "run_times": {"this_property": ["Our DFT code, r²SCAN single point with Bader charges (60 atoms, 48 k-points, spin-polarised): 8.2 min on 16 vCPUs (AMD EPYC)."]}}